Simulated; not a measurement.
{"formula": "SrRh2P2", "space_group": "I4/mmm", "property": "electric field gradients and quadrupole couplings", "method": {"name": "r²SCAN", "program": "dft", "known_error": "In our tests on 74 crystals, 83 quadrupole couplings of various elements lay typically 10% from the measured ones, and within 25% four times in five, though small ones can be far off."}, "notes": ["The gradients are for atoms at rest. Vzz is the tensor's principal value of largest size. A coupling is the size of eQVzz/h, for the isotope's tabulated quadrupole moment Q (Stone, IAEA, INDC(NDS)-0833, 2021).", "The remaining notes are on the crystal's structure and ground state.", "A real form can lie above another if it is made at high pressure or temperature. DFT can also misrank two forms, as r²SCAN puts rutile above anatase, and hcp Co above bcc."], "caution": "Some of these results are doubtful; see the notes after them.", "values": {"sites": {"Sr": {"Vzz_1e21_V_per_m2": -2.04, "asymmetry": 0.0, "Vzz_axis": "along c", "isotope": "87Sr", "quadrupole_coupling_size_MHz": 15.0, "highest_NQR_line_MHz": 2.51}, "Rh": {"Vzz_1e21_V_per_m2": 0.53, "asymmetry": 0.0}, "P": {"Vzz_1e21_V_per_m2": -2.26, "asymmetry": 0.0}}}, "structure": {"cell": {"a": 3.926, "c": 11.971}, "sites": [["Sr", "2a", 0, 0, 0], ["Rh", "4d", 0, 0.5, 0.25], ["P", "4e", 0, 0, 0.3574]], "relaxed_in": "r²SCAN", "starting_structure": "a calculated one from the Materials Project"}, "ground_state": {"method": "r²SCAN", "program": "dft", "energy_above_hull_meV_per_atom": 50, "magnetic_order": "none"}, "notes_on_the_results": {"notes": ["At Rh and P, a coarser mesh of k-points may change the gradient by up to a quarter, or by 0.04 × 10²¹ V/m² where it is small.", "The remaining notes are on the crystal's structure and ground state.", "The crystal lies 50 meV per atom above another structure of this formula, one built by analogy with a form of SrIr₂P₂, in space group P3_221."]}, "run_times": {"this_property": ["r²SCAN single point with electric field gradients, 2 runs (5 atoms): 7 s (2,048 k-points) and 12 s (4,608 k-points) on 4 vCPUs (AMD EPYC)."]}}